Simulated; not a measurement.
{"formula": "CdHPO3", "space_group": "R-3", "property": "band gap", "method": {"name": "HSE06, without phonons or spin–orbit coupling, but for the values that name the coupling", "program": "dft"}, "notes": ["HSE06's band edges were sought on its k-mesh, at points where the ground state's bands lie at or near their edges, and where its own levels pointed to a narrower gap. So a place that symmetry doesn't fix is usually taken from those bands, and is only rough.", "Coordinates of k are in the reciprocal axes of the conventional cell."], "values": {"band_gap_eV": 5.3, "gap_type": "indirect", "valence_top_at": "near k = (0.1, 0, 0.7)", "conduction_bottom_at": "Γ", "least_direct_gap_eV": 5.58, "least_direct_gap_at": "Γ", "band_gap_with_spin_orbit_eV": 5.29}, "structure": {"cell": {"a": 13.575, "c": 8.393}, "sites": [["Cd", "18f", 0.0488, 0.271, 0.0937], ["H", "18f", 0.022, 0.9092, 0.3839], ["P", "18f", 0.0218, 0.1876, 0.7133], ["O", "18f", 0.0123, 0.732, 0.3636], ["O", "18f", 0.0322, 0.8527, 0.1221], ["O", "18f", 0.0888, 0.8488, 0.7203]], "relaxed_in": "r²SCAN", "starting_structure": "a measured one from the Crystallography Open Database"}, "ground_state": {"method": "r²SCAN", "program": "dft", "energy_above_hull_meV_per_atom": 0, "band_gap_eV": 4.17, "magnetic_order": "none"}, "notes_on_the_results": {"notes": ["The gap with spin–orbit coupling is HSE06's, less the 0.01 eV that the coupling takes from the gap in r²SCAN on this structure."], "on_the_method": {"known_error": "In our tests on crystals other than halides to which it gave 4 to 6 eV, HSE06 missed 14 measured band gaps by 0.4 eV on average, nearly always too narrow, and 28 edges of absorption by as much, either way."}}, "run_times": {"this_property": ["HSE06 single point with band energies (36 atoms, 3×3×3 k-mesh, bands at 4 k-points): 57 s on 16 vCPUs (AMD EPYC).", "r²SCAN+SOC single point with band energies (36 atoms, 3×3×3 k-mesh, with a search for the band edges over many further k-points): 31 s on 16 vCPUs (AMD EPYC).", "Together these used 23 vCPU-minutes.", "Of these, the runs added for a study of the band edges with spin–orbit coupling (methods run: r²SCAN+SOC) used 8.3 vCPU-minutes.", "A calculation may also rest on runs that weren't added for it."]}}